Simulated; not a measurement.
{"formula": "NaTl2Al3F12", "space_group": "R-3m", "property": "refractive index and optical absorption", "method": {"name": "r²SCAN by independent particles, moved to HSE06's gap, without excitons, local fields, phonons or spin–orbit coupling", "program": "dft", "known_error": "In our tests on 54 crystals with direct gaps over 1.2 eV, it missed the refractive index measured below the gap by 3% on average, while Abbe numbers were about a quarter too high, and absorption near the edge was often only half the measured."}, "notes": ["If p, d or f levels of Tl form a band edge, spin–orbit coupling mixes them, which can brighten a weak or forbidden transition, though not one that parity forbids.", "The onsets share the error of HSE06's gap. In our tests on ten halides of Tl or Pb, HSE06 without spin–orbit coupling missed the measured gap by 0.3 eV on average, either way.", "In our tests on five halides of Tl or Pb, HSE06's gap with the coupling was 0.4 to 1.0 eV narrower than the measured one.", "Coordinates of k are in the reciprocal axes of the conventional cell.", "The remaining notes are on the crystal's structure and ground state.", "Without spin–orbit coupling, the gap in r²SCAN of a halide of Tl or Pb is typically about 10% too narrow.", "With spin–orbit coupling a gap in r²SCAN is usually too narrow, so it needn't be nearer the real one than the gap without."], "caution": "Some of these results are doubtful; see the notes after them.", "values": {"refractive_index_at_long_wavelengths": 1.54, "electronic_permittivity": 2.38, "refractive_index_at_589_nm": 1.56, "refractive_index_at_589_nm_by_polarisation": {"across c": 1.56, "along c": 1.55}, "birefringence_at_long_wavelengths": 0.005, "birefringence_at_589_nm": 0.006, "abbe_number": 48, "onset_of_direct_absorption_at_1_per_μm_eV": 6.97, "onset_above_band_gap_eV": 0.02, "onset_of_direct_absorption_at_10_per_μm_eV": 6.98, "direct_absorption_at_589_nm_per_μm": 0, "efficiency_of_an_ideal_solar_cell_0.5_μm_thick_by_direct_absorption_percent": 0.0}, "structure": {"cell": {"a": 7.006, "c": 17.501}, "sites": [["Na", "3a", 0, 0, 0], ["Tl", "6c", 0, 0, 0.3675], ["Al", "9d", 0.5, 0, 0.5], ["F", "18h", 0.124, 0.876, 0.1668], ["F", "18h", 0.1658, 0.8342, 0.9345]], "relaxed_in": "r²SCAN", "starting_structure": "a calculated one from the Alexandria database"}, "ground_state": {"method": "r²SCAN", "program": "dft", "energy_above_hull_meV_per_atom": 0, "magnetic_order": "none"}, "notes_on_the_results": {"notes": ["Every transition is moved up by 0.74 eV, which makes the least direct gap 6.97 eV, as in HSE06. The band gap in HSE06 is 6.95 eV, and without phonons nothing is absorbed between the two.", "The transition across r²SCAN's least direct gap, at a point near k = (0.36, 0.27, 0.12), is weak: its Kane energy 2|p|²/m is 0.97 eV, as a mean over polarisations (1.3 across c and 0.26 along c). The first transition at that point whose mean Kane energy is 1 eV or more lies 0.04 eV higher. But absorption is strong just above that gap, so the transition across the least direct gap doesn't describe the edge.", "Up to 14 eV, the mean ε₂, smoothed by 0.1 eV, has 5 peaks, of which the lowest in energy and the most prominent are 3.6 at 7.4 eV, 2.7 at 7.9 eV, 2.3 at 8.6 eV and 4.3 at 9.4 eV.", "Spin–orbit coupling, which is left out, narrows the least direct gap by 0.33 eV, and may move the onsets by as much."]}, "run_times": {"this_property": ["HSE06 single point with band energies (18 atoms, 3×3×3 k-mesh, bands at 5 k-points): 9 s on 16 vCPUs (AMD EPYC).", "r²SCAN single point with independent-particle optics (18 atoms, 4×4×4 k-mesh, 122 bands, k·p interpolation between the k-points): 29 s on 4 vCPUs (AMD EPYC).", "r²SCAN single point with independent-particle optics (18 atoms, 4×4×4 k-mesh, 1 k-point for the optics, 38 empty bands): 11 s on 4 vCPUs (AMD EPYC).", "Together these used 5.1 vCPU-minutes."]}}